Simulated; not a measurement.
{"formula": "RuGe", "space_group": "P2_13", "property": "relaxed structure and ground state", "method": {"name": "r²SCANh", "program": "dft", "in_general": "The crystal is relaxed with density functional theory in a plane-wave PAW code, using r²SCANh, a hybrid of r²SCAN with a tenth of exact exchange, with spin. DFT starts from a learned potential's guess (PET-MAD or PET-OMat) where that lies near the starting structure, and from the starting structure too where the guess goes far. A few collinear magnetic orders are tried wherever a moment survives, and the relaxation keeps the starting symmetry unless such an order lowers it. All this is at 0 K, for perfectly ordered crystals, without zero-point energy, spin–orbit coupling, a Hubbard U or long-range dispersion forces. Here r²SCAN relaxes each crystal first and searches its magnetic orders. r²SCANh then relaxes it again on a coarser k-mesh, and its energy is corrected to the usual mesh by the change that r²SCAN shows between the two. That leaves an error of about 2 meV per atom in an insulator, and up to 20 in a metal. Where both functionals give a crystal no moments and a gap of over 0.15 eV, and r²SCAN shows that the coarser mesh displaces its structure, that is corrected in the same way."}, "caution": "Some of these results are doubtful; see the notes after them.", "structure": {"cell": {"a": 4.834}, "sites": [["Ru", "4a", 0.3728, 0.3728, 0.3728], ["Ge", "4a", 0.6639, 0.6639, 0.6639]], "relaxed_in": "r²SCANh", "starting_structure": "a calculated one from the Materials Project", "before_relaxation": {"space_group": "P2_13", "cell": {"a": 4.857}, "sites": [["Ru", "4a", 0.3725, 0.3725, 0.3725], ["Ge", "4a", 0.664, 0.664, 0.664]]}}, "values": {"volume_Å3_per_atom": 14.12, "density_g_per_cm3": 10.21, "formation_energy_eV_per_atom": -0.356, "band_gap_eV": 0.6, "least_direct_gap_eV": 0.69, "magnetic_order": "none"}, "notes_on_the_results": {"notes": ["Relaxed RuGe: space group P2_13, 8 atoms in the primitive cell, 14.12 Å³ per atom, 10.21 g/cm³", "Neighbours: Ru has 7 Ge (1 at 2.44, 3 at 2.46 and 3 at 2.79 Å) and 6 Ru at 2.96 Å. Ge has 7 Ru (1 at 2.44, 3 at 2.46 and 3 at 2.79 Å). The shortest Ge–Ge distance is 3.01 Å.", "Formation energy: −0.356 eV per atom, from hcp Ru (space group P6_3/mmc) and Ge (space group Fd-3m).", "Magnetism: no moments. No lower state with moments came from a search in r²SCAN, or from a start with high spins in r²SCANh.", "A second start, with a U on the open shells, didn't converge in at least one of the states that were compared. So a lower state may have been missed, which can lie 0.2 eV per atom below this one.", "r²SCAN had relaxed the crystal to 14.30 Å³ per atom.", "Band gap (r²SCANh): 0.60 eV, indirect, from a point near k = (0.25, 0, 0) to a point near k = (0.4, 0.04, 0.02). At their nearest, the two edges' k-points lie 0.20 Å⁻¹ apart. The least direct gap is 0.69 eV, at a point near k = (0.34, 0, 0). On this structure r²SCAN's gap is 0.18 eV, from a point near k = (0.21, 0, 0) to a point near k = (0.25, 0.25, 0), and its least direct gap is 0.30 eV. Here k is in the reciprocal axes of the conventional cell."]}, "run_times": {"this_calculation": ["r²SCAN single point, 6 runs (8 atoms): from 3 s (5×5×5 k-mesh, spin-polarised, light settings) to 12 s (432 k-points) on 4 vCPUs, summing to 39 s.", "r²SCAN relaxation (8 atoms, 250 k-points, 5 steps): 16 s on 4 vCPUs (Intel Xeon Platinum 8259CL).", "r²SCANh single point, 3 runs (8 atoms): from 17 s (128 k-points) to 50 s (5×5×5 k-mesh, spin-polarised) on 16 vCPUs, summing to 96 s.", "r²SCANh single point, with its SCF unconverged, 2 runs (8 atoms, 5×5×5 k-mesh, spin-polarised): 44 to 72 s each on 16 vCPUs (Intel Xeon).", "r²SCANh relaxation (8 atoms, 5×5×5 k-mesh, 5 steps): 43 s on 16 vCPUs (Intel Xeon).", "r²SCAN single point with band energies, 4 runs (8 atoms, 250 k-points): from 5 s (bands at 15 k-points) to 9 s (bands at 71 k-points) on 4 vCPUs (AMD EPYC), summing to 25 s.", "r²SCANh single point with band energies, 4 runs (8 atoms, 128 k-points): from 34 s to 43 s (both of those: bands at 15 k-points) on 16 vCPUs, summing to 2.5 min.", "Together these used 1.9 vCPU-hours."]}}